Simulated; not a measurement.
{"formula": "BaPr2CuO5", "space_group": "P4/mbm", "property": "lattice thermal conductivity", "of": {"temperature_K": 300}, "method": {"name": "the phonons' Boltzmann equation with three-phonon, four-phonon and isotope scattering but none by spins, and wave-like tunnelling between branches, on forces from r²SCAN", "program": "Our DFT code, phono3py 4.13 and FourPhonon 1.3, with our own scripts for the force constants", "known_error": "In our test of r²SCAN near 300 K on 44 crystals that are bonded in three dimensions, it lay typically 13% above single crystals' measured values and 50% above polycrystals', and one in ten was off by a factor of 2. None of those was a metal or a magnet, or held hydrogen."}, "notes": ["The crystal is taken as perfectly ordered, and any mixing of its elements on one kind of site, as in a solid solution, would usually lower the conductivity, and greatly if their masses differ widely.", "The conductivity is a mean over directions, for the perfect lattice as it is at 0 K, whether or not that survives to this temperature.", "The force constants were fitted to the forces in 66 randomly displaced supercells, with Born charges found by perturbation theory in our DFT code with PBEsol+U, on the crystal as relaxed in that, with a U of 7 eV on Cu.", "The forces are those of the ferromagnetic state that was calculated, at 0 K. Heat that the spins carry is left out, and so is their scattering of phonons. That scattering would lower the lattice's part, above all where the spins are disordered. In our test at 300 K, MnF₂, MnO and MnTe, and NiO and Fe₂O₃ with a U, came out at 0.7 to 1.4 times their measured conductivities, but Cr₂O₃ at 3.4 times.", "The strongest bonds set the cubic forces' share, which says little of a loosely held atom.", "The carriers' medians are weighted by the heat that each mode carries, and that of the free path needn't be the product of the other two. These medians follow whichever modes still carry the heat, so more scattering can raise them.", "Branches are counted from the lowest at each wavevector.", "The phonons' mesh has 441 wavevectors, and a listed mode's share of the heat is that of all its equivalent wavevectors together. The modes nearest Γ also stand for the longer waves that the mesh misses, so their shares, and those of the lowest frequencies, depend on the mesh.", "Tunnelling between branches is in the conductivity, and is left out of the shares of the heat and of the medians.", "The 4f levels of Pr, which scatter phonons and hold heat in a real crystal, are left out.", "The heat capacity and the diffusivity too are the vibrations' alone.", "Wavevectors q are in the reciprocal axes of the conventional cell.", "Our tests of these vibrations against measurement had no crystal with a partly filled 4f shell in the core.", "The remaining notes are on the crystal's structure and ground state.", "Pr is calculated as trivalent, with its 4f electrons held in the core, so their moment and levels are left out. Its PAW file is pslibrary's, regenerated with an added f projector that was set by agreement with VASP.", "Pr's filled 4f level can really lie above the anions' bands, and narrow the gap greatly.", "r²SCAN can choose the wrong magnetic order, or give one to a crystal that really has none."], "caution": "The crystal's structure or ground state is in some doubt; see the notes after the results.", "structure": {"cell": {"a": 6.778, "c": 5.845}, "sites": [["Ba", "2a", 0, 0, 0], ["Pr", "4h", 0.1723, 0.6723, 0.5], ["Cu", "2d", 0, 0.5, 0], ["O", "2b", 0, 0, 0.5], ["O", "8k", 0.3616, 0.8616, 0.2396]], "relaxed_in": "r²SCAN", "starting_structure": "a calculated one from the Materials Project"}, "values": {"conductivity_W_per_m_K": 3.5, "conductivity_by_axis_W_per_m_K": {"a": 3.5, "b": 3.5, "c": 3.6}, "isotopically_pure_conductivity_W_per_m_K": 3.5, "conductivity_in_100_nm_grains_W_per_m_K": 2.8, "frequency_below_which_heat_is_carried_in_100_nm_grains_cm-1": {"50%": 91, "90%": 313}, "percent_of_heat_by_the_lowest_three_branches_in_100_nm_grains": 46, "lattice_thermal_diffusivity_mm2_per_s": 1.5, "isochoric_heat_capacity_MJ_per_m3_K": 2.37, "heat_carriers": {"median_free_path_nm": 14, "median_speed_km_per_s": 2.5, "median_lifetime_ps": 6.4, "percent_of_heat_capacity_that_carries_half_the_heat": 1.3}, "frequency_below_which_heat_is_carried_cm-1": {"50%": 61, "90%": 252}, "percent_of_heat_by_frequency_cm-1": {"0 to 50": 42, "50 to 100": 21, "100 to 150": 16, "150 to 200": 5, "200 to 250": 5, "250 to 300": 2, "300 to 350": 1, "350 to 400": 1, "400 to 450": 1, "over 450": 4}, "percent_of_heat_by_branch": {"1": 16, "2": 22, "3": 19, "4": 1, "5": 1, "6": 1, "7 to 54": 40}, "modes_that_carry_the_most_heat": [{"branch": 3, "at": "q = (1/7, 0, 0)", "equivalent_wavevectors": 4, "frequency_cm-1": 38, "speed_km_per_s": 5.2, "lifetime_ps": 21, "percent_of_heat": 5.0}, {"branch": 2, "at": "q = (1/7, 0, 1/9)", "equivalent_wavevectors": 8, "frequency_cm-1": 31, "speed_km_per_s": 3.1, "lifetime_ps": 37, "percent_of_heat": 5.0}, {"branch": 3, "at": "q = (1/7, 0, 1/9)", "equivalent_wavevectors": 8, "frequency_cm-1": 50, "speed_km_per_s": 5.0, "lifetime_ps": 12, "percent_of_heat": 4.2}, {"branch": 3, "at": "q = (0, 0, 1/9)", "equivalent_wavevectors": 2, "frequency_cm-1": 38, "speed_km_per_s": 5.8, "lifetime_ps": 29, "percent_of_heat": 3.6}, {"branch": 2, "at": "q = (1/7, 0, 0)", "equivalent_wavevectors": 4, "frequency_cm-1": 23, "speed_km_per_s": 3.2, "lifetime_ps": 36, "percent_of_heat": 3.3}, {"branch": 1, "at": "q = (1/7, 0, 1/9)", "equivalent_wavevectors": 8, "frequency_cm-1": 28, "speed_km_per_s": 2.9, "lifetime_ps": 20, "percent_of_heat": 2.5}, {"branch": 2, "at": "q = (1/7, 1/7, 1/9)", "equivalent_wavevectors": 8, "frequency_cm-1": 37, "speed_km_per_s": 3.0, "lifetime_ps": 20, "percent_of_heat": 2.3}, {"branch": 3, "at": "q = (1/7, 1/7, 1/9)", "equivalent_wavevectors": 8, "frequency_cm-1": 62, "speed_km_per_s": 4.5, "lifetime_ps": 7.9, "percent_of_heat": 2.1}], "heat_capacity_weighted_anharmonic_linewidth_percent_of_frequency": 2.7, "cubic_forces_at_classical_thermal_displacements_percent_of_harmonic": 15, "four_phonon_percent_of_heat_carrying_phonons_scattering": 9, "tunnelling_percent_of_conductivity": 13}, "ground_state": {"method": "r²SCAN", "program": "our DFT code", "energy_above_hull_meV_per_atom": 0, "magnetic_order_without_4f_moments": "ferromagnetic", "kind_of_order_is_decided_in_this_method": false}, "notes_on_the_results": {"notes": ["The conductivity would be 9% higher without four-phonon scattering, and unchanged in the relaxation-time approximation.", "Our own correction for the longest sound waves, which phono3py's mesh samples poorly, gives 11% of the conductivity.", "The grains' walls are taken to scatter every phonon. The conductivity in grains includes 0.45 W/(m K) of tunnelling, which was calculated again with the walls' scattering added to the modes' widths.", "Tunnelling isn't calculated again for the mean values without four-phonon scattering and with one isotope of each element, but is held at 0.45 W/(m K).", "By the fitted force constants, the lowest optical mode at Γ is 84 cm⁻¹, moving the atoms mostly perpendicular to c, with 94% of its kinetic energy on Ba; and the lowest mode of the waves that double the cell, at X, is 61 cm⁻¹, moving the atoms mostly along c, with 43% of its kinetic energy on Ba, 41% on Pr and 10% on O. A mode can be low because its atoms are heavy, so these shares needn't show which atom is held most loosely.", "A separate calculation of its harmonic spectrum, by frozen waves, found no imaginary mode at its own wavevectors.", "The remaining notes are on the crystal's structure and ground state.", "The magnetic order is undecided, since the lowest states are too close to rank with confidence.", "The gap depends on the order: in r²SCAN and on the same k-points, another state, with opposed spins and no net moment, has a gap that is 0.11 eV wider.", "Without a U, the gap in r²SCAN of a compound with moments on an open d shell can be several times too narrow."]}, "run_times": {"this_property": ["Drawing of randomly displaced supercells: 1 s on 4 vCPUs (AMD EPYC).", "Our DFT code, r²SCAN single point, 70 runs (spin-polarised): from 19 s (54 atoms, 9 k-points) to 90 s (90 atoms, 9 k-points) on 16 vCPUs, summing to 52 min.", "Our DFT code, PBEsol+U single point, 5 runs (18 atoms, spin-polarised): from 12 s (24 k-points, light settings) to 47 s (144 k-points) on 4 vCPUs (AMD EPYC), summing to 1.8 min.", "Our DFT code, PBEsol+U search for the lowest filling of the orbitals, 2 runs (18 atoms, 3×3×3 k-mesh, spin-polarised, light settings): 9 to 15 s each on 4 vCPUs (AMD EPYC).", "Our DFT code, PBEsol+U relaxation (18 atoms, 36 k-points, spin-polarised, 7 steps): 1.9 min on 4 vCPUs (AMD EPYC).", "Our DFT code, PBEsol+U single point with band energies, 2 runs (18 atoms, 144 k-points, spin-polarised): 17 s (bands at 44 k-points) and 20 s (bands at 26 k-points) on 16 vCPUs (AMD EPYC).", "Our DFT code, PBEsol+U single point with band energies (18 atoms, 144 k-points, bands at 20 k-points, spin-polarised): 52 s on 4 vCPUs (AMD EPYC).", "Our DFT code, PBEsol+U DFPT permittivity and Born charges with their ground state (18 atoms, 54 k-points, 360-point k-mesh for the field's response in a reduced basis, spin-polarised): 5.6 min on 16 vCPUs (AMD EPYC).", "phono3py and FourPhonon, phonon Boltzmann transport with three-phonon scattering and randomly sampled four-phonon processes, after a fit of force constants to given forces (18 atoms, 441 three-phonon q-points): 3.5 min on 16 vCPUs (AMD EPYC).", "Together these used 17 vCPU-hours."]}}